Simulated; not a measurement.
{"formula": "Ti2CuAl", "space_group": "P4/mmm", "property": "magnetic ordering temperature, exchange couplings and magnons", "method": {"name": "r²SCAN linear response, with a classical Monte Carlo", "program": "The DFT code and UppASD 6.0.2"}, "notes": ["The spins are turned slightly, with all the electrons free to relax, and the energy is mapped on E = −Σ J e·e over pairs of unit vectors, so a positive J favours parallel spins.", "The model leaves out anisotropy, which can hold a collinear order against a small gain.", "The Curie–Weiss temperature is much rougher than an ordering temperature, and can have the wrong sign where couplings compete.", "A coupling's neighbours are the number of such pairs that an atom of its first site has, on average.", "The remaining notes are on the crystal's structure and ground state.", "r²SCAN can give a metal moments that are too large, or that the real one lacks, and can choose the wrong order."], "caution": "Some of these results are doubtful; see the notes after them.", "values": {"neel_temperature_K": null, "mean_field_temperature_K": null, "curie_weiss_temperature_K": 133, "model_keeps_the_order": false, "magnon_bandwidth_meV": null, "mean_spins_with_what_they_induce_μB": {"Ti": 0.75}, "chief_couplings": [{"pair": "Ti–Ti", "distance_Å": 2.8, "neighbours": 1, "spins": "parallel", "J_meV": 20.6}, {"pair": "Ti–Ti", "distance_Å": 2.8, "neighbours": 2, "spins": "parallel", "J_meV": 15.3}, {"pair": "Ti–Ti", "distance_Å": 2.8, "neighbours": 1, "spins": "opposed", "J_meV": 5.2}, {"pair": "Ti–Ti", "distance_Å": 3.67, "neighbours": 1, "spins": "parallel", "J_meV": 1.5}, {"pair": "Ti–Ti", "distance_Å": 3.96, "neighbours": 2, "spins": "parallel", "J_meV": -3.6}, {"pair": "Ti–Ti", "distance_Å": 3.96, "neighbours": 2, "spins": "opposed", "J_meV": -1.8}, {"pair": "Ti–Ti", "distance_Å": 4.07, "neighbours": 1, "spins": "parallel", "J_meV": -3.2}, {"pair": "Ti–Ti", "distance_Å": 4.61, "neighbours": 2, "spins": "half opposed", "J_meV": -3.2}, {"pair": "Ti–Ti", "distance_Å": 4.61, "neighbours": 2, "spins": "parallel", "J_meV": -2.1}, {"pair": "Ti–Ti", "distance_Å": 4.94, "neighbours": 3, "spins": "parallel", "J_meV": 1.9}, {"pair": "Ti–Ti", "distance_Å": 4.94, "neighbours": 1, "spins": "opposed", "J_meV": 0.4}, {"pair": "Ti–Ti", "distance_Å": 5.4, "neighbours": 2, "spins": "parallel", "J_meV": 2.8}, {"pair": "Ti–Ti", "distance_Å": 5.4, "neighbours": 2, "spins": "opposed", "J_meV": 1.5}, {"pair": "Ti–Ti", "distance_Å": 5.6, "neighbours": 2, "spins": "opposed", "J_meV": -2.6}, {"pair": "Ti–Ti", "distance_Å": 5.6, "neighbours": 2, "spins": "parallel", "J_meV": 0.4}]}, "structure": {"cell": {"a": 2.799, "c": 7.734}, "sites": [["Ti", "2g", 0, 0, 0.2371], ["Cu", "1c", 0.5, 0.5, 0], ["Al", "1d", 0.5, 0.5, 0.5]], "relaxed_in": "r²SCAN", "starting_structure": "a calculated one from the Alexandria database"}, "ground_state": {"method": "r²SCAN", "program": "dft", "energy_above_hull_meV_per_atom": 50, "magnetic_order": "antiferromagnetic", "kind_of_order_is_decided_in_this_method": false}, "notes_on_the_results": {"notes": ["With all its spins parallel, the crystal lies 3.8 meV per spin above this order in r²SCAN, which is far more than in the model. So its spins don't follow the model, and none of these values can be relied on.", "In this calculation it is a metal.", "All of one atom's couplings add up to: Ti +47.3 meV. In such a sum each counts as positive where it favours this order. The model fades them out between 12 and 24 Å, and each sum is of the faded ones, though the chief couplings are given whole. Pairs that the crystal's symmetry relates have different couplings in this order, which no Heisenberg model on a rigid lattice would give. One cause may be that the order strains the cell, so that the pairs' lengths differ from those listed by up to 0.05 Å. The couplings are therefore averaged, and then add up to: Ti +20.9 meV. In the model, parallel spins lie 6.7 meV per spin below this order, with the structure held.", "Cooled in UppASD, the model ends in a spiral or canted state, 10 meV per spin below this order. That gain is 49.7% of the cooled state's energy. In that state the Ti–Ti pairs at 2.80 Å that are opposed in this order have a mean cosine of +0.90, and the Ti–Ti pairs at 3.96 Å that are opposed in this order have a mean cosine of +0.81. That is for the averaged couplings. With those that were calculated, a small turn lowers this order's energy.", "In a classical Monte Carlo (UppASD) the cooled state orders at 47 K, against 161 K in mean field. Since that state isn't the collinear order that was calculated, neither of its temperatures is given as a value. Couplings from small turns may not hold so far from the calculated order, so they suggest only that turning some spins would lower it. Moments this small change their size as they turn, which the model leaves out, so the temperatures may be wrong by a factor of two or more.", "The response is on a k-mesh of 630 points, with a smearing of 0.1 eV.", "A metal's distant couplings converge slowly. In our test on 142 metals of up to 16 atoms, by the force theorem, a k-mesh 1.5 times as fine, with the couplings faded out by 36 Å, changed the mean-field temperature by a median 1%. It changed those stiffnesses and magnon speeds that we would give as values by a median 3%, and one in ten by over 14%, and it reversed the order's stability against small turns in 9 of the metals.", "The remaining notes are on the crystal's structure and ground state.", "The magnetic order is undecided, since the lowest states are too close to rank with confidence.", "In its magnetic order, a distortion strains the crystal by up to 0.6% and shifts atoms by up to 0.02 Å, which is averaged out in the structure that is given."]}, "run_times": {"this_property": ["r²SCAN single point (16 atoms, 60 k-points, spin-polarised, light settings): 28 s on 4 vCPUs (AMD EPYC).", "r²SCAN single point with exchange couplings (16 atoms, 630 k-points, spin-polarised): 68 min on 16 vCPUs (Intel Xeon).", "UppASD, classical Heisenberg Monte Carlo temperature scan with the model's ground state (8 spins and 7,648 couplings per cell, supercells of some thousands of spins): 7.7 min on 4 vCPUs (AMD EPYC).", "Together these used 19 vCPU-hours."]}}